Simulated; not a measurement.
{"property": "hyperfine couplings of a paramagnetic defect, as ESR and ENDOR would see them", "host": "silicon", "formula": "Si", "defect": "Ge on a site of Si next to an interstitial C", "symbol": "Ge_Si–C_i", "charge": 1, "spin_S": "1/2", "method": "Every coupling is calculated by DFT, and not measured, in the plane-wave PAW program VASP 6.6.1 (a patched build), with the tensors as in Szász, Hornos, Marsman and Gali (Phys. Rev. B 88, 075202). Each is under its method's name: the screened hybrid HSE06; DD-PBE0, an unscreened hybrid with a share of 1/ε∞ = 0.089 of exact exchange (with ε∞ from HSE06 in our DFT code); the meta-GGA r²SCAN; or the GGA PBEsol. With less exact exchange a trapped carrier tends to spread further. The cell has 216 sites, on r²SCAN's lattice from our DFT code, with the Γ point alone, a cutoff of 400 eV and the PAW files C, Ge_GW and Si_GW. The starting structure and the spin came from an earlier search over sites, shapes and spins, in r²SCAN and HSE06 in our DFT code. HSE06 relaxed it at that spin, aiming at forces under 0.05 eV/Å. Each method was then made self-consistent at that one structure and spin, from HSE06's orbitals. To show the one k-point's error, which is probably smaller in the hybrids, PBEsol was also run on a 2×2×2 Monkhorst–Pack mesh. The contact term includes VASP's perturbative term for the core's polarisation at C, which VASP finds with a GGA's potential in every method. It leaves out the frozen core's polarisation at Ge and Si. No quadrupole coupling is given for Ge, as the field gradient there depends too much on the PAW file or on spin–orbit coupling. The calculation is scalar-relativistic, with no spin–orbit coupling, and so has no g shift and no orbital term. It has no vibrations either. Nuclear spins, moments and abundances are from EasySpin's table, after Stone (IAEA INDC(NDS)-0658 and 0650).", "lab_check": "For nuclei other than transition-metal guests' own, the method passed its check against 73 measured couplings of 45 centres: HSE06's median error in a coupling's size was 7%, with 65 within 30%. DD-PBE0's was 7%, r²SCAN's 10% and PBEsol's 19%. HSE06's median error in 16 measured quadrupole couplings' sizes was 8%, and 58 of 71 centres had the point group of their source's model. Signs weren't checked, and many of the measured values were read from abstracts or from others' tables. Another 8 measured centres have no finished calculation.", "known_error": "In tests in HSE06 on a few centres, the largest coupling of the atom with the most spin changed by up to 7% in a cell twice as large (5 centres, in SiC, AlN, Si₃N₄ and HfO₂), by up to 3% with a higher cutoff and finer grids (9 centres), and by under 1% when relaxed further (10). In the first two of those tests, weaker couplings changed by up to 11% and 6%. All of those were at the Γ point. For five more centres in smaller cells of InGaZnO₄, In₂O₃ and ZnO, three of them at a mean-value point, the higher cutoff and finer grids changed none by over 4%. In narrower gaps the spin reaches further, and the errors are larger: for Se⁺ in Si, in PBEsol, 512 sites on a mesh changed the nearest Si's coupling by about 20%, and a weaker one by over a factor of two. Each PAW file was tested on a few small radicals or free ions, against all-electron X2C in PySCF in the same functional, with the coupling's operator by our own code. Each isotope below has VASP's error in a for the worst test with s-like spin, and for the worst with pure p or d spin, whose a comes from polarisation alone, where there was such a test. Those errors are percentages of the all-electron HSE06 value, and a positive one lies on the side away from zero. With p or d spin, much of r²SCAN's and PBEsol's difference from HSE06 in a is this error in the core's treatment, so b and the atoms' spins compare the functionals more fairly. The field gradients weren't tested in that way. Quadrupole couplings of B, Zn, Ga, Ge and In may be somewhat off. Searching 61 defects again, with three times the random moves, found a lower state at 7 of their 183 stable charges (4%).", "definitions": "Couplings are for H = S·A·I, with the state's whole spin S, and include the sign of the isotope's magnetic moment. The isotropic part a is the contact term. The axial part b is half of the dipolar principal value of largest size, so an axial tensor has a + 2b along its axis and a − b across it. At g = 2, 28.0 MHz splits a line by 1 mT. Vzz is the electric field gradient's principal value of largest size, and η is |Vxx − Vyy|/|Vzz|. In the methods other than HSE06, b and Vzz are from the principal values whose axes lie nearest to HSE06's. An atom's spin is the net spin, in electrons, of all the space that is nearer to it than to any other atom, so a vacancy's is shared among its neighbours. The parts by angular momentum are those within its PAW sphere, which misses much of a diffuse orbital and can take in some of a neighbour's. Places are in Å from the defect's middle. They and the axes are in the Cartesian frame of the primitive cell below. A small v is a vacancy.", "notes": ["In PBEsol the largest coupling of the atom with the most spin differs between the one k-point and the mesh by 54% of the larger, so the other methods' values may be rough too."], "structure_in_HSE06": {"in_words": "One C lies between the sites, with 3 Si at 1.77 to 1.85 Å. One Ge lies on a 4-fold site of Si, with 4 Si at 2.41 to 2.50 Å. Those two atoms are 3.81 Å apart.", "atoms_as_element_x_y_z_spin": ["C -1.30 1.30 -0.52 0.57", "Ge 1.30 -1.30 0.52 0.00", "Si -1.25 1.25 1.25 0.01", "Si -0.05 0.05 -1.09 0.01", "Si -2.55 2.54 -1.07 0.01", "Si 2.80 -0.04 1.91 0.00", "Si 0.04 -2.81 1.91 0.00", "Si 2.75 -2.75 -0.84 0.00", "Si -1.24 4.05 -2.29 0.04", "Si -4.05 1.24 -2.29 0.04"]}, "spin_on_all_atoms_by_element": {"HSE06": {"C": 0.57, "Ge": 0.0, "Si": 0.43}, "DD-PBE0": {"C": 0.46, "Ge": 0.0, "Si": 0.54}, "r²SCAN": {"C": 0.53, "Ge": 0.0, "Si": 0.47}, "PBEsol": {"C": 0.19, "Ge": 0.0, "Si": 0.81}, "PBEsol on the mesh": {"C": 0.4, "Ge": 0.0, "Si": 0.6}}, "isotopes": {"¹³C": {"I": "1/2", "γ/2π_MHz/T": 10.708, "natural_abundance_percent": 1.07, "tests_on_radicals": {"with s-like spin": {"all_electron_a_in_HSE06_MHz": 288, "VASP's_error_percent": {"HSE06": 1, "r²SCAN": 9, "PBEsol": 5}}, "with pure p spin": {"all_electron_a_in_HSE06_MHz": 83.2, "VASP's_error_percent": {"HSE06": 5, "r²SCAN": 40, "PBEsol": 19}}, "VASP's_error_in_b_in_HSE06_percent": 3}}, "⁷³Ge": {"I": "9/2", "γ/2π_MHz/T": -1.49, "Q_barn": -0.19, "natural_abundance_percent": 7.73, "tests_on_radicals": {"with s-like spin": {"all_electron_a_in_HSE06_MHz": -209, "VASP's_error_percent": {"HSE06": 1, "r²SCAN": -2, "PBEsol": 1}}, "with pure p spin": {"all_electron_a_in_HSE06_MHz": -60.2, "VASP's_error_percent": {"HSE06": -3, "r²SCAN": -14, "PBEsol": 0}}, "VASP's_error_in_b_in_HSE06_percent": 1}}, "²⁹Si": {"I": "1/2", "γ/2π_MHz/T": -8.465, "natural_abundance_percent": 4.6832, "tests_on_radicals": {"with s-like spin": {"all_electron_a_in_HSE06_MHz": -416, "VASP's_error_percent": {"HSE06": 1, "r²SCAN": -5, "PBEsol": 2}}, "with pure p spin": {"all_electron_a_in_HSE06_MHz": -145, "VASP's_error_percent": {"HSE06": 3, "r²SCAN": -15, "PBEsol": 8}}, "VASP's_error_in_b_in_HSE06_percent": -1}}}, "about_the_shells": "No symmetry was imposed on the runs. The approximate point group has those of the crystal's operations that keep the nearby atoms within 0.07 Å (0.2 Å in a flexible network, if its bonds match), and the main spins and their couplings within 15%, in HSE06 or on a mesh if one was run. Spins and tensors are averaged over it, since the supercell and its k-point often have less symmetry than the defect. Where they split like nuclei by more than that, the group found is too low. A shell is the nuclei of one element that lie about as far from the defect's middle and whose principal values match within about 5% of the largest, by symmetry or by chance. Its values are their mean, and its place, neighbours and axis are those of one of them. Only the defect's own atoms, those with the most spin and the most strongly coupled are given, and none that lies nearly as close to the defect's image in the next cell. The values are for one frozen structure, whose spin can be gathered on fewer atoms than ESR finds. A real centre that hops or tunnels between like distortions shows their average, and one on another of the host's sites may differ.", "approximate_point_group": "Cs", "shells": [{"nucleus": "¹³C", "count": 1, "role": "the defect's own and the one with the most spin in HSE06", "caution": "Some of these results are doubtful; see the notes after them.", "place_Å": "-1.30 1.30 -0.52", "neighbours": "3 Si at 1.77 to 1.85 Å", "spin_on_each_atom": {"HSE06": 0.566, "DD-PBE0": 0.464, "r²SCAN": 0.533, "PBEsol": 0.191, "PBEsol on the mesh": 0.4}, "spin_in_its_sphere_in_HSE06": {"s": 0.018, "p": 0.286}, "isotropic_a_MHz": {"HSE06": 58.9, "DD-PBE0": 41.4, "r²SCAN": 99.0, "PBEsol": 15.2, "PBEsol on the mesh": 34.2}, "core's_part_of_a_in_HSE06_MHz": -59.8, "axial_b_MHz": {"HSE06": 50.3, "DD-PBE0": 41.8, "r²SCAN": 49.1, "PBEsol": 16.6, "PBEsol on the mesh": 35.2}, "principal_values_in_HSE06_MHz": [160, 8.68, 8.62], "axis_of_b_in_HSE06": "0.71 0.71 0.00", "notes_on_the_results": {"caution": ["Between the one k-point and the mesh, PBEsol differs by over a third in this shell's largest hyperfine coupling, so every method is rough there."]}}, {"nucleus": "⁷³Ge", "count": 1, "role": "the defect's own", "place_Å": "1.30 -1.30 0.52", "from_the_nearest_atom_with_the_most_spin_Å": 3.81, "neighbours": "4 Si at 2.41 to 2.50 Å", "spin_on_each_atom": {"HSE06": 0.001, "DD-PBE0": 0.001, "r²SCAN": 0.0, "PBEsol": 0.002, "PBEsol on the mesh": 0.002}, "spin_in_its_sphere_in_HSE06": {"p": -0.001}, "isotropic_a_MHz": {"HSE06": 0.98, "DD-PBE0": 1.02, "r²SCAN": 1.02, "PBEsol": 0.95, "PBEsol on the mesh": 1.05}, "axial_b_MHz": {"HSE06": -0.05, "DD-PBE0": -0.04, "r²SCAN": -0.05, "PBEsol": 0.04, "PBEsol on the mesh": -0.03}, "principal_values_in_HSE06_MHz": [1.04, 1.02, 0.89]}, {"nucleus": "²⁹Si", "count": 2, "caution": "Some of these results are doubtful; see the notes after them.", "place_Å": "-2.77 -0.23 2.13", "from_the_nearest_atom_with_the_most_spin_Å": 3.39, "neighbours": "4 Si at 2.29 to 2.36 Å", "spin_on_each_atom": {"HSE06": 0.041, "DD-PBE0": 0.037, "r²SCAN": 0.04, "PBEsol": 0.016, "PBEsol on the mesh": 0.038}, "spin_in_its_sphere_in_HSE06": {"s": 0.004, "p": 0.018, "d": 0.001}, "isotropic_a_MHz": {"HSE06": -33.1, "DD-PBE0": -33.4, "r²SCAN": -38.5, "PBEsol": -23.1, "PBEsol on the mesh": -32.2}, "axial_b_MHz": {"HSE06": -5.97, "DD-PBE0": -5.09, "r²SCAN": -5.53, "PBEsol": -1.74, "PBEsol on the mesh": -5.27}, "principal_values_in_HSE06_MHz": [-45.0, -27.4, -26.8], "axis_of_b_in_HSE06": "-0.50 -0.50 0.71", "notes_on_the_results": {"caution": ["Between the one k-point and the mesh, PBEsol differs by over a third in this shell's largest hyperfine coupling, so every method is rough there."]}}, {"nucleus": "²⁹Si", "count": 1, "caution": "Some of these results are doubtful; see the notes after them.", "place_Å": "-1.25 1.25 1.25", "from_the_nearest_atom_with_the_most_spin_Å": 1.77, "neighbours": "1 C at 1.77 Å and 2 Si at 2.29 Å", "spin_on_each_atom": {"HSE06": 0.009, "DD-PBE0": 0.012, "r²SCAN": 0.006, "PBEsol": 0.007, "PBEsol on the mesh": 0.016}, "spin_in_its_sphere_in_HSE06": {"s": -0.004, "p": -0.011, "d": 0.016}, "isotropic_a_MHz": {"HSE06": 40.1, "DD-PBE0": 27.7, "r²SCAN": 30.5, "PBEsol": 8.69, "PBEsol on the mesh": 20.2}, "axial_b_MHz": {"HSE06": 0.23, "DD-PBE0": 0.11, "r²SCAN": 0.52, "PBEsol": -0.04, "PBEsol on the mesh": -0.53}, "principal_values_in_HSE06_MHz": [40.6, 40.1, 39.7], "notes_on_the_results": {"caution": ["Between the one k-point and the mesh, PBEsol differs by over a third in this shell's largest hyperfine coupling, so every method is rough there."]}}, {"nucleus": "²⁹Si", "count": 2, "caution": "Some of these results are doubtful; see the notes after them.", "place_Å": "-4.05 1.24 -2.29", "from_the_nearest_atom_with_the_most_spin_Å": 3.28, "neighbours": "4 Si at 2.34 to 2.36 Å", "spin_on_each_atom": {"HSE06": 0.036, "DD-PBE0": 0.036, "r²SCAN": 0.036, "PBEsol": 0.023, "PBEsol on the mesh": 0.034}, "spin_in_its_sphere_in_HSE06": {"s": 0.003, "p": 0.014, "d": 0.001}, "isotropic_a_MHz": {"HSE06": -26.9, "DD-PBE0": -22.7, "r²SCAN": -28.4, "PBEsol": -10.8, "PBEsol on the mesh": -20.0}, "axial_b_MHz": {"HSE06": -5.01, "DD-PBE0": -5.02, "r²SCAN": -5.02, "PBEsol": -3.21, "PBEsol on the mesh": -4.41}, "principal_values_in_HSE06_MHz": [-37.0, -22.3, -21.6], "axis_of_b_in_HSE06": "0.59 0.56 0.58", "notes_on_the_results": {"caution": ["Between the one k-point and the mesh, PBEsol differs by over a third in this shell's largest hyperfine coupling, so every method is rough there."]}}, {"nucleus": "²⁹Si", "count": 2, "caution": "Some of these results are doubtful; see the notes after them.", "place_Å": "1.50 1.32 -2.29", "from_the_nearest_atom_with_the_most_spin_Å": 3.31, "neighbours": "4 Si at 2.34 to 2.36 Å", "spin_on_each_atom": {"HSE06": 0.036, "DD-PBE0": 0.037, "r²SCAN": 0.037, "PBEsol": 0.024, "PBEsol on the mesh": 0.034}, "spin_in_its_sphere_in_HSE06": {"s": 0.003, "p": 0.015, "d": 0.001}, "isotropic_a_MHz": {"HSE06": -26.7, "DD-PBE0": -22.7, "r²SCAN": -28.5, "PBEsol": -11.4, "PBEsol on the mesh": -20.3}, "axial_b_MHz": {"HSE06": -5.14, "DD-PBE0": -5.2, "r²SCAN": -5.2, "PBEsol": -3.41, "PBEsol on the mesh": -4.58}, "principal_values_in_HSE06_MHz": [-36.9, -21.8, -21.2], "axis_of_b_in_HSE06": "0.59 0.56 -0.58", "notes_on_the_results": {"caution": ["Between the one k-point and the mesh, PBEsol differs by over a third in this shell's largest hyperfine coupling, so every method is rough there."]}}, {"nucleus": "²⁹Si", "count": 1, "caution": "Some of these results are doubtful; see the notes after them.", "place_Å": "-0.05 0.05 -1.09", "from_the_nearest_atom_with_the_most_spin_Å": 1.85, "neighbours": "1 C at 1.85 Å, 2 Si at 2.34 Å and 1 Ge at 2.50 Å", "spin_on_each_atom": {"HSE06": 0.011, "DD-PBE0": 0.018, "r²SCAN": 0.007, "PBEsol": 0.018, "PBEsol on the mesh": 0.023}, "spin_in_its_sphere_in_HSE06": {"s": -0.004, "p": -0.01, "d": 0.012}, "isotropic_a_MHz": {"HSE06": 33.3, "DD-PBE0": 25.1, "r²SCAN": 29.8, "PBEsol": 9.1, "PBEsol on the mesh": 16.5}, "axial_b_MHz": {"HSE06": -0.37, "DD-PBE0": 0.14, "r²SCAN": -0.5, "PBEsol": 0.6, "PBEsol on the mesh": 0.43}, "principal_values_in_HSE06_MHz": [34.0, 33.4, 32.6], "notes_on_the_results": {"caution": ["Between the one k-point and the mesh, PBEsol differs by over a third in this shell's largest hyperfine coupling, so every method is rough there."]}}, {"nucleus": "²⁹Si", "count": 1, "caution": "Some of these results are doubtful; see the notes after them.", "place_Å": "-2.55 2.54 -1.07", "from_the_nearest_atom_with_the_most_spin_Å": 1.85, "neighbours": "1 C at 1.85 Å and 3 Si at 2.34 to 2.45 Å", "spin_on_each_atom": {"HSE06": 0.012, "DD-PBE0": 0.019, "r²SCAN": 0.008, "PBEsol": 0.018, "PBEsol on the mesh": 0.024}, "spin_in_its_sphere_in_HSE06": {"s": -0.004, "p": -0.009, "d": 0.011}, "isotropic_a_MHz": {"HSE06": 31.6, "DD-PBE0": 23.7, "r²SCAN": 28.2, "PBEsol": 8.29, "PBEsol on the mesh": 15.6}, "axial_b_MHz": {"HSE06": 0.49, "DD-PBE0": 0.65, "r²SCAN": 0.66, "PBEsol": 0.76, "PBEsol on the mesh": 0.76}, "principal_values_in_HSE06_MHz": [32.6, 31.1, 31.1], "axis_of_b_in_HSE06": "0.66 -0.66 0.36", "notes_on_the_results": {"caution": ["Between the one k-point and the mesh, PBEsol differs by over a third in this shell's largest hyperfine coupling, so every method is rough there."]}}], "agreement_between_methods": {"about": "Each is against HSE06. The overlap is 1 − Σ|s − s′|/Σ(|s| + |s′|) over all atoms, and is 1 where their spins are the same. The counts and the mean are over the shells above that have a principal value of 5 MHz or more in HSE06, and the mean is of the changes' sizes, in the principal value whose axis lies nearest to that of HSE06's largest.", "DD-PBE0": {"overlap_of_the_atoms'_spins": 0.89, "shells_with_the_same_sign_of_a": "7 of 7", "same_strongest_shell": true, "mean_change_in_the_largest_principal_value_percent": 18}, "r²SCAN": {"overlap_of_the_atoms'_spins": 0.95, "shells_with_the_same_sign_of_a": "7 of 7", "same_strongest_shell": true, "mean_change_in_the_largest_principal_value_percent": 12}, "PBEsol": {"overlap_of_the_atoms'_spins": 0.5, "shells_with_the_same_sign_of_a": "7 of 7", "same_strongest_shell": true, "mean_change_in_the_largest_principal_value_percent": 62}}, "host_crystal": {"space_group": "Fd-3m", "primitive_cell_Å": ["0.0000 2.7221 -2.7221", "-2.7221 -2.7221 0.0000", "0.0000 2.7221 2.7221"], "supercell_matrix": [[-3, -6, -3], [-3, 0, 3], [-3, 0, -3]], "nearest_image_Å": 16.3}, "run_times": ["a rough start in PBEsol or PBEsol+U, an HSE06 relaxation, and the couplings in HSE06 and then in the three other methods, and in PBEsol on a mesh, in VASP (217 atoms): 7,560 s on 32 vCPUs (AMD EPYC)."]}